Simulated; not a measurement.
{"formula": "K2TlLaO4", "space_group": "P2/m", "property": "refractive index and optical absorption", "method": {"name": "r²SCAN by independent particles, moved to HSE06's gap, without excitons, local fields, phonons or spin–orbit coupling", "program": "dft", "known_error": "In our tests on 54 crystals with direct gaps over 1.2 eV, it missed the refractive index measured below the gap by 3% on average, while Abbe numbers were about a quarter too high, and absorption near the edge was often only half the measured."}, "notes": ["If p, d or f levels of Tl form a band edge, spin–orbit coupling mixes them, which can brighten a weak or forbidden transition, though not one that parity forbids, and can shrink the spread between polarisations. r²SCAN misplaces the f levels of La, so the transitions from or to them are unreliable.", "The onsets share the error of HSE06's gap. In our tests on 150 semiconductors to which it gave 1 to 4 eV, HSE06 missed the measured gap by 0.3 eV on average, and was up to about 1 eV too narrow in ionic ones.", "The remaining notes are on the crystal's structure and ground state.", "The gap in r²SCAN is typically 20 to 30% too narrow, by our tests."], "values": {"refractive_index_at_long_wavelengths": 2.01, "electronic_permittivity": 4.04, "refractive_index_at_589_nm": 2.11, "refractive_index_at_589_nm_by_polarisation": {"perpendicular to the ab plane": 2.01, "along a": 2.14, "along b": 2.17}, "birefringence_at_long_wavelengths": 0.135, "birefringence_at_589_nm": 0.155, "abbe_number": null, "onset_of_direct_absorption_at_1_per_μm_eV": 2.68, "onset_above_band_gap_eV": 0.35, "onset_of_direct_absorption_at_10_per_μm_eV": 3.67, "direct_absorption_at_589_nm_per_μm": 0, "efficiency_of_an_ideal_solar_cell_0.5_μm_thick_by_direct_absorption_percent": 7.8}, "structure": {"cell": {"a": 6.095, "b": 3.605, "c": 6.597, "beta": 108.87}, "sites": [["K", "1a", 0, 0, 0], ["K", "1e", 0.5, 0.5, 0], ["Tl", "1f", 0, 0.5, 0.5], ["La", "1g", 0.5, 0, 0.5], ["O", "2m", 0.2206, 0, 0.6989], ["O", "2n", 0.2634, 0.5, 0.2999]], "relaxed_in": "r²SCAN", "starting_structure": "a calculated one from the Alexandria database"}, "ground_state": {"method": "r²SCAN", "program": "dft", "energy_above_hull_meV_per_atom": 45, "magnetic_order": "none"}, "notes_on_the_results": {"notes": ["Every transition is moved up by 0.84 eV, which makes the least direct gap 2.57 eV, as in HSE06. The band gap in HSE06 is 2.33 eV, and without phonons nothing is absorbed between the two.", "The transition across r²SCAN's least direct gap, at Γ, is weak: its Kane energy 2|p|²/m is 0.23 eV, as a mean over polarisations. The first transition at that point whose mean Kane energy is 1 eV or more lies 1.10 eV higher.", "Some polarisation reaches 1 per μm at 2.63 eV, and at 2.95 eV all of them do, a spread of 0.32 eV. The first polarisation lies along a and the last nearly perpendicular to the ab plane, 86° apart.", "Up to 10 eV, the mean ε₂, smoothed by 0.1 eV, has peaks of 3.0 at 4.5 eV, 3.2 at 6.2 eV, 3.2 at 7.3 eV and 4.6 at 8.4 eV.", "The mean index rises by 0.1118 from 656 to 486 nm, for an Abbe number of 9.9, which doesn't count, since the crystal absorbs at or near those wavelengths.", "Sunlight (AM1.5G) offers 8.5 mA/cm² above the band gap of 2.33 eV, of which a film 500 nm thick on a mirror, with no reflection at its front, absorbs 4.2 by direct transitions. With only the radiative loss of a perfect absorber with that gap, a film's efficiency would be 7.8%."]}, "run_times": {"this_property": ["HSE06 single point with band energies (8 atoms, 120 k-points, bands at 5 k-points): 18 s on 16 vCPUs (Intel Xeon).", "r²SCAN single point with independent-particle optics (8 atoms, 120 k-points, 60-point k-mesh for the optics, 74 bands, k·p interpolation between the k-points): 37 s on 4 vCPUs (Intel Xeon).", "r²SCAN single point with independent-particle optics (8 atoms, 120 k-points, 1 k-point for the optics, 25 empty bands): 16 s on 4 vCPUs (Intel Xeon).", "Together these used 8.3 vCPU-minutes."]}}